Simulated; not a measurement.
{"layers_of": "NO", "formula": "NO", "series": "Only the coverage changes.", "face": "PtSi(011)", "about": "Part of a network of reactions for the thermal atomic layer deposition of PtSi on itself. The slab was cut from the crystal at rev-vdW-DF2's lattice (a = 5.657, b = 3.626, c = 5.967 Å), and is 8.2 Å thick, with its lowest 50% of atoms held and Si outermost. In rev-vdW-DF2 it had the lowest surface energy of 37 endings of 9 low-index faces that aren't polar, each in its smallest cell, at chemical potentials midway between those of the film's equilibria with its two neighbouring solids. In rev-vdW-DF2's tests of this slab with Cl, CO and an adatom, a finer k-mesh than the energies' moved an energy of adsorption by up to 0.02 eV (1.4%), and more held layers by 0.11 eV (9.7%), where the percentages are of those energies' mean size.", "method": "Plane-wave PAW DFT in our DFT code. rev-vdW-DF2 made the structures and vibrations, from starts that learned potentials proposed, and r²SCAN+rVV10, optB88-vdW and RPBE are single points on those structures. optB88-vdW is close kin to rev-vdW-DF2, so their agreement shows little. RPBE has no dispersion, so it binds large fragments too weakly, to the slab and to each other. A star marks what is adsorbed. Energies are electronic, with no zero-point energy unless they say so. PET-MAD ran with D3 dispersion. The slab is Pt48Si48, with its lowest 48 atoms held, in a cell of 1.58 nm² by 22.5 Å, with a dipole correction. Its k-mesh is 2×2 shifted for structures and 2×2 shifted for energies, which are extrapolated from a Gaussian smearing of 0.2 eV. Each energy had a search for lower electronic states. rev-vdW-DF2's also tested for a magnet, and the other methods have spin only where it found one. Each layer is the lowest that was found with every copy whole and touching the slab, and with no atom of the slab over about 1.8 Å from its site. It has to repeat with the cell, so an order that doesn't fit is missed. Copies may not come within bonding distance, of about 1.25 single bonds, except by metal, Si or B atoms, or as bare P. Nothing here tests a layer against breaking up, or against a compound of the film.", "known_errors": ["Against 9 binding energies of H, O and small molecules on Ru, Rh and Ir, derived from measurements, the mean absolute error was 0.33 eV (29% of the mean size) in rev-vdW-DF2, 0.49 (43%) in r²SCAN+rVV10, 0.33 (29%) in optB88-vdW and 0.29 (25%) in RPBE. In rev-vdW-DF2, all of them were too strong. RPBE's error is mostly that of NH₃ and two alkanes, which it binds too weakly or not at all. In rev-vdW-DF2, 7 differences between them of over 0.2 eV (0.61 on average) were 25% off, and 100% had the right sign. So rev-vdW-DF2 missed our pass mark (0.2 eV and 25%, with differences under 50% off and 85% right in sign). Trends between faces are barely tested. No measured case had a halogen, a precursor or a large ligand, or was on Mo or a compound.", "Against the 7 densest layers seen in vacuum on Ru and Rh, the mean absolute error was 0.10 of a layer (17% of the mean size) in rev-vdW-DF2, 0.14 (23%) in r²SCAN+rVV10, 0.10 (17%) in optB88-vdW and 0.08 (14%) in RPBE. Ours end where one more molecule binds by under 30 kT, partly at assumed temperatures, and Cl's and Br's were 56% and 31% too dense in rev-vdW-DF2, though slow sticking may limit the measured ones. Against 2 measured falls of binding with coverage on Ru, the mean absolute error was 0.18 eV (41% of the mean size) in rev-vdW-DF2, 0.15 (34%) in r²SCAN+rVV10, 0.18 (40%) in optB88-vdW and 0.07 (16%) in RPBE. So rev-vdW-DF2 met our pass mark (20% in the layers, and 0.2 eV and 50% in the falls). No measured case was of a large ligand, or on Mo or a compound.", "For 42 random fragments and faces, a search twice as long from another seed differed by 0.010 eV a copy on average over 216 counts (4% of their mean change with coverage), and 0.24 at worst, where no atom of the slab had moved by over 0.8 Å. Where one had, it was 0.037 eV a copy on average over 69 counts (11% of their mean change with coverage), and 0.23 at worst.", "In 54 random cases with no spin in the narrower cells, VASP's r²SCAN+rVV10 gave the changes in a copy's mean energy with coverage within 0.011 eV of this program's on average (2.4% of their mean size), and 0.05 eV at worst."], "search": "At each count the learned potential PET-MAD began 64 to 96 relaxations, of ordered and random arrangements and of changes to the lowest. Another learned potential also ranked the lowest, with short anneals. DFT relaxed up to 5 of each count, and a lower one may exist.", "reaction": "NO(g) → NO*", "how_to_read": "A further copy's energy is the mean for those added since the row before. Structures have z from the clean slab's highest atom. Only the last listed copy vibrates, with everything else still, and it needn't be a typical one.", "clean_face_in_rev-vdW-DF2": {"sides_Å": [[13.3, 0.0], [-5.96, 11.88]], "repeats_of_its_smallest_cell": 4, "work_function_eV": 5.07, "highest_atoms_Å": "Si 3.23 7.17 -1.88; Si -1.58 10.14 -1.88; Si 8.04 4.20 -1.88; Si -0.44 1.22 -1.88; Si 4.39 10.55 -1.88; Si 5.53 1.64 -1.88; Si 9.20 7.59 -1.88; Si 0.72 4.61 -1.88; Pt 5.21 8.37 -1.12; Pt 0.40 11.34 -1.12; Pt 10.02 5.40 -1.12; Pt 1.54 2.43 -1.12; Pt 10.53 0.98 -1.12; Pt 5.72 3.95 -1.12; Pt -3.91 9.89 -1.12; Pt 0.90 6.92 -1.12; Pt 7.83 1.90 -0.97; Pt 3.02 4.87 -0.96; Pt 6.69 10.82 -0.96; Pt -1.80 7.84 -0.97; Pt 2.43 9.34 -0.97; Pt 3.58 0.42 -0.97; Pt 7.24 6.37 -0.97; Pt -1.24 3.40 -0.97; Si 0.15 9.08 0.00; Si 1.30 0.17 0.00; Si 4.96 6.11 0.00; Si 9.77 3.14 0.00; Si 2.66 11.63 0.00; Si 3.81 2.72 0.00; Si 7.48 8.66 0.00; Si -1.00 5.69 -0.01"}, "layers": [{"copies": 1, "per_nm²": 0.6, "each_further_copy_eV": {"rev-vdW-DF2": -1.42, "r²SCAN+rVV10": -1.5, "optB88-vdW": -1.41, "RPBE": -0.83, "range": "0.67 eV, 52% of their mean size (0.09 eV without RPBE)", "signs": "agree"}, "in_rev-vdW-DF2": {"copies_by_their_bonds": {"N to 1 Pt and 1 Si; O to 1 Si": 1}, "bonds_to_the_slab_Å": {"N–Pt": "2.32", "N–Si": "1.82", "O–Si": "1.72"}, "mean_bader_charge_e": -1.7, "work_function_eV": 5.31, "largest_move_of_a_slab_atom_Å": 0.22, "the_last_copy's_wavenumbers_cm-1": "153 281 333 505 567 690", "structure_Å": "N 2.35 10.12 1.08; O 0.95 9.80 1.43"}}, {"copies": 4, "per_nm²": 2.5, "each_further_copy_eV": {"rev-vdW-DF2": -1.45, "r²SCAN+rVV10": -1.48, "optB88-vdW": -1.51, "RPBE": -0.71, "range": "0.80 eV, 62% of their mean size (0.06 eV without RPBE)", "signs": "agree"}, "mean_of_all_copies_eV": {"rev-vdW-DF2": -1.45, "r²SCAN+rVV10": -1.49, "optB88-vdW": -1.48, "RPBE": -0.74}, "in_rev-vdW-DF2": {"copies_by_their_bonds": {"N to 1 Pt and 1 Si; O to 1 Si": 4}, "bonds_to_the_slab_Å": {"N–Pt": "2.15", "N–Si": "1.82", "O–Si": "1.70"}, "to_the_nearest_other_copy_Å": "3.00", "mean_bader_charge_e": -1.73, "work_function_eV": 5.87, "largest_move_of_a_slab_atom_Å": 0.46, "the_last_copy's_wavenumbers_cm-1": "188 296 438 516 617 686", "structure_Å": "N 0.11 10.52 0.84; O 1.36 10.92 1.54; N 0.30 6.30 0.84; O 0.10 7.60 1.54; N 9.93 0.36 0.84; O 9.73 1.66 1.54; N 9.74 4.58 0.84; O 10.99 4.98 1.54"}}, {"copies": 6, "per_nm²": 3.8, "each_further_copy_eV": {"rev-vdW-DF2": -1.41, "r²SCAN+rVV10": -1.49, "optB88-vdW": -1.41, "RPBE": -0.78, "range": "0.71 eV, 56% of their mean size (0.08 eV without RPBE)", "signs": "agree"}, "mean_of_all_copies_eV": {"rev-vdW-DF2": -1.43, "r²SCAN+rVV10": -1.49, "optB88-vdW": -1.46, "RPBE": -0.75}, "in_rev-vdW-DF2": {"copies_by_their_bonds": {"N to 1 Pt and 1 Si; O to 1 Si": 6}, "bonds_to_the_slab_Å": {"N–Pt": "2.15 to 2.22", "N–Si": "1.82 to 1.83", "O–Si": "1.70 to 1.72"}, "to_the_nearest_other_copy_Å": "3.01 to 4.65", "mean_bader_charge_e": -1.7, "work_function_eV": 6.18, "largest_move_of_a_slab_atom_Å": 0.48, "the_last_copy's_wavenumbers_cm-1": "164 288 376 511 586 690", "structure_Å": "N 10.00 0.69 0.89; O 9.66 2.04 1.37; N 5.13 3.32 0.83; O 4.94 4.61 1.54; N 1.25 1.61 0.88; O 2.51 2.01 1.56; N 4.92 7.55 0.88; O 6.18 7.96 1.56; N -4.50 9.26 0.83; O -4.69 10.55 1.54; N 0.37 6.63 0.89; O 0.03 7.98 1.37"}}, {"copies": 8, "per_nm²": 5.1, "each_further_copy_eV": {"rev-vdW-DF2": -1.44, "r²SCAN+rVV10": -1.46, "optB88-vdW": -1.53, "RPBE": -0.66, "range": "0.87 eV, 68% of their mean size (0.09 eV without RPBE)", "signs": "agree"}, "mean_of_all_copies_eV": {"rev-vdW-DF2": -1.44, "r²SCAN+rVV10": -1.48, "optB88-vdW": -1.48, "RPBE": -0.73}, "in_rev-vdW-DF2": {"copies_by_their_bonds": {"N to 1 Pt and 1 Si; O to 1 Si": 8}, "bonds_to_the_slab_Å": {"N–Pt": "2.15", "N–Si": "1.82", "O–Si": "1.70"}, "to_the_nearest_other_copy_Å": "3.01", "mean_bader_charge_e": -1.71, "work_function_eV": 6.54, "largest_move_of_a_slab_atom_Å": 0.46, "the_last_copy's_wavenumbers_cm-1": "186 294 428 519 620 693", "structure_Å": "N 9.92 0.36 0.83; O 9.72 1.65 1.53; N 5.11 3.33 0.83; O 4.91 4.62 1.53; N 0.11 10.52 0.83; O 1.36 10.91 1.53; N 9.74 4.57 0.83; O 10.99 4.97 1.53; N 1.26 1.60 0.83; O 2.51 2.00 1.53; N 4.93 7.54 0.83; O 6.17 7.94 1.53; N -4.52 9.27 0.83; O -4.72 10.56 1.53; N 0.29 6.30 0.83; O 0.09 7.59 1.53"}}, {"copies": 9, "per_nm²": 5.7, "mean_of_all_copies_eV": {"rev-vdW-DF2": -1.42, "r²SCAN+rVV10": -1.47, "optB88-vdW": -1.47, "RPBE": -0.69}, "in_rev-vdW-DF2": {"copies_by_their_bonds": {"N to 1 Pt and 1 Si; O to 1 Si": 8, "N to 2 Pt and 1 Si; O to 1 Si": 1}, "bonds_to_the_slab_Å": {"N–Pt": "2.11 to 2.36", "N–Si": "1.76 to 1.81", "O–Si": "1.67 to 1.75"}, "to_the_nearest_other_copy_Å": "2.81 to 2.99", "mean_bader_charge_e": -1.73, "work_function_eV": 6.4, "largest_move_of_a_slab_atom_Å": 1.33, "the_last_copy_is_bonded": "N to 1 Pt and 1 Si; O to 1 Si", "the_last_copy's_wavenumbers_cm-1": "208 261 334 530 584 832", "structure_Å": "N 9.16 0.68 0.32; O 9.61 1.62 1.37; N 5.16 3.21 0.83; O 5.01 4.51 1.53; N 0.35 10.44 0.85; O 1.56 10.66 1.65; N 9.75 4.65 0.88; O 10.99 5.07 1.58; N 1.25 1.73 0.84; O 2.48 2.12 1.55; N 5.04 7.37 0.71; O 6.23 7.71 1.55; N -4.82 9.48 1.01; O -4.70 10.81 1.67; N 0.34 6.25 0.80; O 0.20 7.53 1.53; N 5.73 10.61 1.24; O 4.36 10.31 1.55"}}, {"copies": 10, "per_nm²": 6.3, "mean_of_all_copies_eV": {"rev-vdW-DF2": -1.35, "r²SCAN+rVV10": -1.4, "optB88-vdW": -1.42, "RPBE": -0.64}, "in_rev-vdW-DF2": {"copies_by_their_bonds": {"N to 1 Pt and 1 Si; O to 1 Si": 9, "N to 2 Si": 1}, "bonds_to_the_slab_Å": {"N–Pt": "2.10 to 2.28", "N–Si": "1.75 to 1.86", "O–Si": "1.66 to 1.71"}, "to_the_nearest_other_copy_Å": "2.63 to 2.97", "mean_bader_charge_e": -1.66, "work_function_eV": 6.51, "largest_move_of_a_slab_atom_Å": 1.52, "the_last_copy_is_bonded": "N to 1 Pt and 1 Si; O to 1 Si", "the_last_copy's_wavenumbers_cm-1": "193 293 381 524 606 887", "structure_Å": "N -0.16 10.30 0.68; O 0.42 10.99 1.81; N -4.53 8.93 0.68; O -4.41 9.95 1.73; N 4.86 7.47 0.85; O 6.11 7.86 1.54; N 3.22 0.40 1.30; O 2.96 1.75 1.76; N 0.28 6.18 0.78; O 0.10 7.45 1.53; N 7.59 1.78 1.26; O 8.83 2.25 1.86; N 0.31 0.54 1.07; O -0.14 0.72 2.22; N 9.70 4.69 0.71; O 10.93 5.06 1.45; N 5.08 3.32 0.67; O 4.99 4.57 1.44; N 4.22 11.37 0.83; O 3.02 11.26 1.55"}}], "denser_layers": "With 11 copies PET-MAD's relaxations left no such layer: two copies came within bonding distance (28 starts); one of the slab's atoms left its site (4 starts). DFT didn't try that count. So the last row is where the search ended, and a real layer may saturate before or after it.", "whether_the_methods_agree_on_further_copies": {"margin_eV": 0.05, "on_each_member's_sign": {"agree": 4, "disagree": 0}, "on_each_pair's_order": {"agree": 0, "disagree": 4, "too_close_to_tell": 2}}, "doubts": ["Some of these results are doubtful; see the notes after them."], "notes_on_the_results": {"doubts": ["With 9, 10 in the cell, atoms of the slab move by up to 1.5 Å, which the listed structures don't show. So those energies include a lifting of atoms or a rebuilding of the face, which wasn't searched for itself. They can lie several eV a cell above the lowest, so no further copy's energy is listed between such a row and the next."]}, "run_times": ["a search for a fragment's layers with the learned potential PET-MAD (120 atoms): 2,605 s on 16 vCPUs (AMD EPYC).", "anneals by molecular dynamics, and relaxations with a learned potential, and not DFT, 6 runs (98 to 116 atoms): 95 to 108 s each on one shared H100.", "relaxations with a learned potential, and not DFT, 6 runs (98 to 116 atoms): 1 to 2 s each on one shared H100.", "rev-vdW-DF2 relaxation of a slab in our DFT code, 27 runs (96 to 116 atoms): 43 to 318 s each on 16 vCPUs (AMD EPYC, Intel Xeon).", "rev-vdW-DF2 single point on a slab in our DFT code, with a search for lower electronic states, 8 runs (96 to 116 atoms): 43 to 468 s each on 16 vCPUs (AMD EPYC).", "r²SCAN+rVV10 single point on a slab in our DFT code, with a search for lower electronic states, 7 runs (96 to 116 atoms): 184 to 276 s each on 16 vCPUs (AMD EPYC).", "optB88-vdW single point on a slab in our DFT code, with a search for lower electronic states, 7 runs (96 to 116 atoms): 46 to 76 s each on 16 vCPUs (AMD EPYC).", "RPBE single point on a slab in our DFT code, with a search for lower electronic states, 7 runs (96 to 116 atoms): 26 to 46 s each on 16 vCPUs (AMD EPYC, Intel Xeon).", "rev-vdW-DF2 force constants of an adsorbate by finite differences in our DFT code, 6 runs (98 to 116 atoms): 265 to 500 s each on 16 vCPUs (AMD EPYC, Intel Xeon)."]}